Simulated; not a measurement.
{"formula": "Mg2Nb2Ir3", "space_group": "R-3m", "property": "plasma frequency and Fermi velocity", "method": {"name": "r²SCAN", "program": "The DFT code and BoltzTraP2 26.3.1", "known_error": "In our tests on 28 metals, its plasma frequencies missed the measured ones by 13% in the median and were mostly too high, most of all in the magnets Fe and FeSn, at 1.7 and 2.6 times the measured."}, "notes": ["BoltzTraP2 interpolated the bands from 169 irreducible k-points. The sums over the Fermi surface are at 300 K, without spin–orbit coupling. The plasma frequency is Drude's, unscreened. All electrons are taken to have one mean free path λ, which isn't calculated. Correlations that make electrons heavier are left out."], "values": {"plasma_frequency_eV": 3.49, "rms_fermi_velocity_1e5_m_per_s": 5.06, "resistivity_times_mean_free_path_1e-16_ohm_m2": 21.0, "lowest_plasma_frequency_eV": 3.13, "highest_plasma_frequency_eV": 3.66, "resistivity_times_mean_free_path_along_best_axis_1e-16_ohm_m2": 19.7, "resistivity_times_mean_free_path_along_worst_axis_1e-16_ohm_m2": 24.3}, "structure": {"cell": {"a": 4.449, "c": 21.589}, "sites": [["Mg", "6c", 0, 0, 0.1324], ["Nb", "6c", 0, 0, 0.3837], ["Ir", "3a", 0, 0, 0], ["Ir", "6c", 0, 0, 0.262]], "relaxed_in": "r²SCAN", "starting_structure": "a calculated one from the Alexandria database"}, "ground_state": {"method": "r²SCAN", "program": "dft", "energy_above_hull_meV_per_atom": 53, "magnetic_order": "none"}, "notes_on_the_results": {"notes": ["The plasma frequency is 3.66 eV in the ab plane and 3.13 along c, with a root mean square of 3.49. On their own k-mesh, these sums have 0.32 states per eV and atom at the Fermi level.", "The resistivity times λ is 19.7 × 10⁻¹⁶ Ω m² in the ab plane and 24.3 along c, with a harmonic mean of 21.0."]}, "run_times": {"this_property": ["r²SCAN single point with band energies, 2 runs (7 atoms, 392 k-points): 11 s (bands at 88 k-points) and 15 s (bands at 169 k-points) on 4 vCPUs (AMD EPYC).", "r²SCAN single point with band energies (7 atoms, 392 k-points, bands at 320 k-points): 11 s on 16 vCPUs (AMD EPYC).", "BoltzTraP2, band interpolation and Boltzmann transport, 2 runs (7 atoms, 3 bands): 4 s (88 irreducible k-points) and 4 s (169 irreducible k-points) on 4 vCPUs (AMD EPYC).", "Together these used 5.2 vCPU-minutes."]}}